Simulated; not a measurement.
{"formula": "MnHf(SO4)3", "space_group": "R3c", "property": "lattice thermal conductivity", "of": {"temperature_K": 600}, "method": {"name": "the phonons' Boltzmann equation with three-phonon, four-phonon and isotope scattering but none by spins, and wave-like tunnelling between branches, on forces from r²SCAN+U", "program": "The DFT code, phono3py 4.13 and FourPhonon 1.3, with our own scripts for the force constants", "known_error": "In our tests near 300 K, some in PBEsol, crystals that were too anharmonic for this method or had imaginary modes came out at 0.3 to 4 times the measured value."}, "notes": ["The crystal is taken as perfectly ordered, and any mixing of its elements on one kind of site, as in a solid solution, would usually lower the conductivity, and greatly if their masses differ widely.", "The forces are those of the antiferromagnetic state that was calculated, at 0 K. Heat that the spins carry is left out, and so is their scattering of phonons. That scattering would lower the lattice's part, above all where the spins are disordered. In our test at 300 K, MnF₂, MnO and MnTe, and NiO and Fe₂O₃ with a U, came out at 0.7 to 1.4 times their measured conductivities, but Cr₂O₃ at 3.4 times.", "An element's sites are numbered in the order in which the structure lists them.", "Wavevectors q are in the reciprocal axes of the conventional cell.", "The values leave out spin–orbit coupling.", "The remaining notes are on the crystal's structure and ground state.", "In our tests on oxides of divalent Mn or Ni, the gap in r²SCAN with a U was mostly too narrow, by up to 1.8 eV.", "r²SCAN+U can choose the wrong magnetic order, or give one to a crystal that really has none."], "caution": "Some of these results are doubtful; see the notes after them.", "values": {"conductivity_W_per_m_K": null}, "structure": {"cell": {"a": 8.633, "c": 23.951}, "sites": [["Mn", "6a", 0, 0, 0.0066], ["Hf", "6a", 0, 0, 0.2068], ["S", "18b", 0.0474, 0.3787, 0.273], ["O", "18b", 0.0636, 0.2228, 0.5611], ["O", "18b", 0.0566, 0.2162, 0.2558], ["O", "18b", 0.1251, 0.4669, 0.6227], ["O", "18b", 0.171, 0.4521, 0.3223]], "relaxed_in": "r²SCAN+U (U = 1.7 eV on Mn)", "starting_structure": "a guess, made by putting other elements into another crystal's structure, and relaxing or resizing it with learned potentials"}, "ground_state": {"method": "r²SCAN+U", "program": "dft", "energy_above_hull_meV_per_atom": 0, "magnetic_order": "antiferromagnetic"}, "notes_on_the_results": {"notes": ["The conductivity isn't settled, since at 600 K the calculated widths of its phonons are on average 40.7% of their frequencies, counting none as over 100%, and we trust this perturbation theory only up to 8%. Without four-phonon scattering, whose calculated rates are unsure once they are so high, the mean width would be 10.0%. The fitted force constants give no imaginary phonon.", "The solution itself came to 1.16 W/(m K), as a mean over directions. That and the figures below may be far off, and count as no values. In our tests, crystals that were too anharmonic mostly came out at 0.4 to 0.9 times their measured conductivities, but CuI at 4 times. The force constants were fitted to the forces in 48 randomly displaced supercells, with Born charges found by perturbation theory with PBEsol+U, on the crystal as relaxed in that, with a U of 3.9 eV on Mn.", "By direction, the solution came to 1.17 W/(m K) in the plane of a and b, and 1.14 along c.", "The heat capacity is 2.33 MJ/(m³ K). In displacements as large as classical thermal motion's, the cubic forces are 19% of the harmonic ones. The strongest bonds set that figure, which says little of a loosely held atom. Over all the modes, most of which carry little heat, the phonons' widths are on average 40.7% of their frequencies, and would be 10.0% without four-phonon scattering. Four-phonon collisions make 67% of the scattering of those that carry the heat.", "Half of the heat is carried by phonons below 163 cm⁻¹, and nine tenths below 613, in a spectrum that reaches 1343 and whose widest gap runs from 655 to 965. Half is carried by free paths of over 0.14 nm, in modes that hold 7.4% of the heat capacity. Half is carried by phonons that are faster than 1.5 km/s, and half by those that live longer than 0.11 ps. These medians follow whichever modes still carry the heat, so more scattering can raise them.", "By frequency, in steps of 200 cm⁻¹ from zero, the shares of the heat are 60, 21, 8, 3, 0 and 6%, with 2% above 1200. By branch, counted from the lowest at each wavevector, the first 6 carry 19, 8, 3, 1, 1 and 2%, and the other 96 together 67%.", "These are the 8 modes with the largest shares of the heat on this mesh of 225 wavevectors, each with its number of equivalent wavevectors, its frequency, speed and lifetime, and their joint share: branch 1 at q = (1/5, 0, 1/3), ×6, 27 cm⁻¹, 4.7 km/s, 0.33 ps, 7.4%; branch 1 at q = (1/5, 0, 0), ×6, 24 cm⁻¹, 3.1 km/s, 0.28 ps, 3.2%; branch 2 at q = (1/5, 0, 0), ×6, 29 cm⁻¹, 3.5 km/s, 0.11 ps, 1.6%; branch 1 at q = (0, 1/5, 1/3), ×6, 18 cm⁻¹, 3.0 km/s, 0.19 ps, 1.6%; branch 2 at q = (0, 1/5, 1/3), ×6, 22 cm⁻¹, 2.2 km/s, 0.33 ps, 1.6%; branch 2 at q = (0, 0, 1/3), ×2, 18 cm⁻¹, 3.8 km/s, 0.46 ps, 1.2%; branch 1 at q = (0, 0, 1/3), ×2, 18 cm⁻¹, 3.8 km/s, 0.46 ps, 1.2%; branch 6 at q = (0, 1/5, 1/3), ×6, 60 cm⁻¹, 3.5 km/s, 0.10 ps, 1.2%. The modes nearest Γ also stand for the longer waves that the mesh misses, so their shares, and those of the lowest frequencies, depend on the mesh. The four-phonon rates are sampled at random, so the lifetime and share of a mode that is scattered mostly that way can be far off.", "It would be 16% higher without four-phonon scattering, the same with one isotope of each element, and the same by relaxation times. Tunnelling between modes gives 97% of it, or 1.1 W/(m K), which is left out of the shares of the heat above. In grains of 100 nm, whose walls scatter every phonon, it is 1.16 W/(m K), or 100% as much. That includes 1.1 W/(m K) of tunnelling, which was calculated again with the walls' scattering added to the modes' widths. Of the heat in those grains, tunnelling aside, half is carried below 164 cm⁻¹ and nine tenths below 614, and the lowest three branches carry 30%. With tunnelling, the conductivity within such a grain is 1.17 W/(m K) along a, 1.17 along b and 1.14 along c. Tunnelling isn't calculated again for the mean values without four-phonon scattering and with one isotope of each element, but is held at 1.1 W/(m K).", "By the fitted force constants, the lowest optical mode at Γ is 44 cm⁻¹, moving the atoms mostly perpendicular to c, with 91% of its kinetic energy on O (42% on O3 and 22% on O2); and the lowest mode of the waves that double the cell, at q = (1/2, 0, 1/2), is 31 cm⁻¹, moving the atoms mostly perpendicular to c, with 69% of its kinetic energy on O (21% on O2 and 20% on O3), 14% on S and 10% on Hf. Under 40 cm⁻¹ the fit can be off by tens of cm⁻¹, and can hide a weak instability. A mode can be low because its atoms are heavy, so these shares needn't show which atom is held most loosely.", "At 600 K its phonons are strongly damped. Heat then also shifts their frequencies, which is left out, and can change the value by a third or more. The widths and the four-phonon share may be too high, and the conductivity too low, since the crystal has stiff bonds, with phonons up to 1343 cm⁻¹, and where such bonds swing, as in a molecular ion, this method can overstate four-phonon scattering.", "A separate calculation of its harmonic spectrum, by frozen waves, found no imaginary mode at its own wavevectors."]}, "run_times": {"this_property": ["Drawing of randomly displaced supercells: 3 s on 4 vCPUs (Intel Xeon).", "r²SCAN+U single point, 52 runs (spin-polarised): from 18 s (102 atoms, 2 k-points) to 97 s (170 atoms, 4 k-points) on 16 vCPUs, summing to 38 min.", "PBEsol+U single point (34 atoms, 25 k-points, spin-polarised): 33 s on 4 vCPUs (AMD EPYC).", "PBEsol+U single point (34 atoms, 108 k-points, spin-polarised): 32 s on 16 vCPUs (AMD EPYC).", "PBEsol+U relaxation (34 atoms, 25 k-points, spin-polarised, 7 steps): 29 s on 16 vCPUs (AMD EPYC).", "PBEsol+U single point with band energies, 3 runs (34 atoms, 108 k-points, spin-polarised): from 42 s (bands at 15 k-points) to 87 s (bands at 46 k-points) on 16 vCPUs (AMD EPYC), summing to 3.0 min.", "PBEsol+U DFPT permittivity and Born charges with their ground state (34 atoms, 25 k-points, further k-points of its own for the field's response, spin-polarised): 55 s on 16 vCPUs (AMD EPYC).", "phono3py and FourPhonon, phonon Boltzmann transport with three-phonon scattering and randomly sampled four-phonon processes, after a fit of force constants to given forces (34 atoms, 225 three-phonon q-points): 8.5 min on 16 vCPUs (AMD EPYC).", "Together these used 14 vCPU-hours."]}}